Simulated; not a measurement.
{"formula": "NiMnIn2O6", "space_group": "P2_1/c", "property": "electronic permittivity and Born charges", "method": {"name": "HSE06 perturbation theory, with the ions held, on the structure from r²SCAN+U (U = 2.4 eV on Ni and 1.7 eV on Mn), in its magnetic order", "program": "dft", "known_error": "In our tests of HSE06 on 15 magnetic insulators, beside four in which it gave no value or didn't finish, the electronic permittivity was typically 6% from the measured one, and no crystal's mean error was much over 10%, except in two compounds of Eu, whose values were 20 and 51% too high."}, "notes": ["The indices and the reflectance, at normal incidence, hold well below the gap and above the vibrations, and the polarisability is by Clausius and Mossotti's relation. A single permittivity is a mean over directions, and the single index and the reflectance follow from the mean electronic permittivity. The principal indices are listed lowest first, and the birefringence is their spread.", "Tensors have x along a and y in the plane of a and b, and a Born tensor is that of the atom at its site's listed position, with a row for each direction of the field. An element's sites are numbered in the structure's order.", "The structure's stability wasn't tested in HSE06.", "The remaining notes are on the crystal's structure and ground state.", "In our tests on oxides, the gap in r²SCAN with a U missed measured ones by 0.5 eV on average, and was about as often too wide as too narrow.", "r²SCAN+U can choose the wrong magnetic order, or give one to a crystal that really has none."], "values": {"electronic_permittivity": 5.72, "refractive_index": 2.39, "principal_refractive_indices": [2.357, 2.404, 2.414], "birefringence": 0.057, "reflectance_below_the_gap": 0.168, "electronic_polarisability_Å3_per_formula_unit": 15.2, "electronic_permittivity_tensor": [[5.68, 0, 0.11], [0, 5.83, 0], [0.11, 0, 5.65]], "born_charges_e": [{"site": "Ni", "mean": 2.33, "tensor": [[2.24, 0.17, -0.19], [-0.09, 2.37, 0.13], [0.14, 0.2, 2.38]]}, {"site": "Mn", "mean": 4.29, "tensor": [[4.22, 0.28, 0.41], [0.03, 4.37, -0.27], [0.19, -0.05, 4.26]]}, {"site": "In", "mean": 3.62, "tensor": [[3.63, 0.09, 0.29], [0.13, 3.66, 0.03], [-0.13, 0.4, 3.58]]}, {"site": "O1", "mean": -2.31, "tensor": [[-2.74, 0.56, -0.29], [0.75, -2.3, 0.38], [-0.22, 0.12, -1.9]]}, {"site": "O2", "mean": -2.35, "tensor": [[-2.1, -0.69, -0.47], [-0.62, -3.02, -0.63], [-0.34, -0.48, -1.94]]}, {"site": "O3", "mean": -2.27, "tensor": [[-2.03, 0.13, 0.36], [0.24, -1.71, 0.29], [0.53, 0.3, -3.06]]}]}, "structure": {"cell": {"a": 5.139, "b": 5.352, "c": 9.136, "beta": 124.02}, "sites": [["Ni", "2a", 0, 0, 0], ["Mn", "2d", 0.5, 0, 0.5], ["In", "4e", 0.2246, 0.0631, 0.7472], ["O", "4e", 0.1406, 0.1896, 0.4377], ["O", "4e", 0.2448, 0.7062, 0.4281], ["O", "4e", 0.3882, 0.0577, 0.2621]], "relaxed_in": "r²SCAN+U (U = 2.4 eV on Ni and 1.7 eV on Mn)", "starting_structure": "a calculated one from the Materials Project"}, "ground_state": {"method": "r²SCAN+U", "program": "dft", "energy_above_hull_meV_per_atom": 43, "magnetic_order": "ferromagnetic"}, "run_times": {"this_property": ["HSE06 single point (20 atoms, 24 k-points, spin-polarised): 39 s on 16 vCPUs (AMD EPYC).", "HSE06 DFPT permittivity and Born charges with their ground state, 2 runs (20 atoms, spin-polarised): 21 min (24 k-points) and 32 min (96 k-points) on 32 vCPUs (AMD EPYC).", "PBEsol+U single point (20 atoms, 54 k-points, spin-polarised): 14 s on 4 vCPUs (Intel Xeon 6975P-C).", "PBEsol+U single point (20 atoms, 200 k-points, spin-polarised): 9 s on 16 vCPUs (AMD EPYC).", "PBEsol+U single point with band energies, 3 runs (20 atoms, 200 k-points, spin-polarised): from 12 s (bands at 10 k-points) to 21 s (bands at 105 k-points) on 16 vCPUs (AMD EPYC), summing to 48 s.", "PBEsol+U DFPT permittivity and Born charges with their ground state, 2 runs (20 atoms, spin-polarised): 80 s (24 k-points) and 4.1 min (72 k-points, 384-point k-mesh for the field's response in a reduced basis) on 16 vCPUs (AMD EPYC).", "Together these used 30 vCPU-hours."]}}